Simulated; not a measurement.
{"formula": "CaAu2F12", "space_group": "P-4m2", "property": "orbital make-up of the electronic states", "method": {"name": "r²SCAN+rVV10, with Löwdin's projections of the states", "program": "our DFT code", "known_error": "In our tests on 61 crystals, our DFT code and VASP agreed within 0.05 eV on a centre and 1 point on a share nine times in ten, but another choice of orbitals often changes a share by 10 to 60% of itself, and typically moves a centre by 0.1 eV, or by 0.3 for an early metal's d and 0.7 for a metal's p."}, "notes": ["Our DFT code projects the states on free atoms' orbitals, made orthogonal by Löwdin's method, and our own script averages over energy, so counts and shares are approximate.", "A shell's centre is the mean energy of the middle 80% of its filled states, over all its element's atoms, and its marks are the means around their 10% and 90% points. Its count includes its share of the bonds, so a formally empty shell has one too.", "What a shell has below the lowest energy that is counted, as in the 2s bands of N, O and F, is left out, so its count can be short.", "Energies are from the valence-band top, and states are counted down to −12 eV. A shell may have gaps between its marks, so its centre is a mean and needn't be a level. Weight in a distant band can pull a mark far out, and the centre too.", "The shares of the highest filled and the lowest empty state are means over any states that are degenerate with them. Those within 0.3 eV can differ, since a flatter band nearby can outweigh that state.", "The rest of the states lies in shells that aren't named, such as most elements' outer s, or in no orbital, as between the atoms. Most metals' empty p shells aren't projected on, so their neighbours' counts and shares take in part of that weight.", "The empty d shell of Ca is projected on for the shares, and not for the counts.", "The d shell of Ca is wide enough to take in part of the neighbours' states, so its weight in the filled states can be too high.", "These states are calculated without spin–orbit coupling, which would split Au 5d.", "The remaining notes are on the crystal's structure and ground state.", "A real form can lie above another if it is made at high pressure or temperature. DFT can also misrank two forms, as r²SCAN puts rutile above anatase, and hcp Co above bcc.", "In our tests on compounds of Rh, Ir, Pd, Pt or Au with oxygen or a halogen, the gap in r²SCAN+rVV10 was typically 30 to 50% narrower than HSE06's, which may itself be too wide."], "structure": {"cell": {"a": 6.015, "c": 6.465}, "sites": [["Ca", "1a", 0, 0, 0], ["Au", "2g", 0, 0.5, 0.2391], ["F", "2g", 0, 0.5, 0.5316], ["F", "2g", 0, 0.5, 0.9435], ["F", "8l", 0.2066, 0.2579, 0.2282]], "relaxed_in": "r²SCAN+rVV10", "starting_structure": "a calculated one from the Materials Project"}, "values": {"filled_shells": {"Au 5d": {"electrons_per_atom": 7.9, "centre_eV": -5.25, "lower_mark_eV": -6.9, "upper_mark_eV": -0.6}, "F 2p": {"electrons_per_atom": 5.5, "centre_eV": -2.37, "lower_mark_eV": -5.6, "upper_mark_eV": -0.7}}, "shares_within_0.3_eV_of_the_valence_band_top_percent": {"F 2p": 78, "Au 5d": 21, "the rest": 1}, "shares_within_0.3_eV_of_the_conduction_band_bottom_percent": {"F 2p": 54, "Au 5d": 42, "Ca 3d": 1, "the rest": 4}, "shares_of_the_highest_filled_state_percent": {"F 2p": 78, "Au 5d": 22, "the rest": 1}, "shares_of_the_lowest_empty_state_percent": {"F 2p": 51, "Au 5d": 44, "Ca 3d": 1, "the rest": 5}}, "ground_state": {"method": "r²SCAN+rVV10", "program": "our DFT code", "energy_above_hull_meV_per_atom": 34, "magnetic_order": "none"}, "notes_on_the_results": {"notes": ["The remaining notes are on the crystal's structure and ground state.", "The crystal lies 34 meV per atom above another structure of this formula, one built by analogy in space group C2."]}, "run_times": {"this_property": ["Our DFT code, r²SCAN+rVV10 single point with density of states, 2 runs (15 atoms, 4×4×4 k-mesh, 9×9×9 k-mesh for the density of states): 17 to 21 s each on 16 vCPUs (AMD EPYC).", "Of these, the runs added for the analysis of the shells (methods run: r²SCAN+rVV10) used 5.6 vCPU-minutes.", "Of these, the runs added for the analysis of the band edges (methods run: r²SCAN+rVV10) used 4.5 vCPU-minutes.", "A calculation may also rest on runs that weren't added for it."]}}